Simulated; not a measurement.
{"formula": "Cu6Zn6In", "space_group": "Immm", "property": "optical response and colour of a metal", "method": {"name": "r²SCAN", "program": "dft", "known_error": "In our tests on 21 metals, its reflectance near 633 nm missed the measured one by 4 percentage points in the median, but by 19 to 28 in copper, TiN and AuAl₂, and in an earlier test by 38 in VN."}, "notes": ["The spectrum is that of independent particles, without local fields or spin–orbit coupling. The free electrons' damping isn't calculated, but taken as 0.1 eV. The transitions between bands are smeared by 0.1 eV, and their lifetimes, which would smooth peaks and dips, are left out.", "A reflectance is a flat surface's at normal incidence, and the colour is that of its mirror reflection in daylight. They and ε are means over polarisations. The film is free-standing and has that mean ε, and the sunlight is AM1.5G. The sphere is far smaller than the wavelength, and a value for a range is a mean over photon energy.", "r²SCAN puts the filled d bands of Cu too high, so any transitions from them begin too low, in a true metal by some tenths of an eV.", "The lowest plasmon is taken as the first energy at which ε₁ rises through zero with an ε₂ under 2, or under 5 if that zero is sharp. The strongest peak of energy loss can lie far higher. Over 8 eV ε₁ often grazes zero, so the plasmon can be many eV wide, and another zero could have counted. Its energy hasn't been tested against measurement."], "values": {"unscreened_plasma_energy_of_free_electrons_eV": 5.83, "least_unscreened_plasma_energy_over_polarisations_eV": 5.42, "polarisation_of_plasmon_and_onset": "along b", "lowest_plasmon_eV": 12.11, "interband_onset_eV": null, "reflectance_percent": {"450 nm": 76, "550 nm": 80, "633 nm": 80, "650 nm": 80}, "permittivity_at_633_nm": {"ε1": -31, "ε2": 27}, "interband_ε2": {"0.5 eV": 49, "0.75 eV": 75, "1 eV": 85, "1.25 eV": 69, "1.5 eV": 52, "2 eV": 25, "3 eV": 8.5, "5 eV": 5.1}, "plasmonic_quality_−ε1/ε2_at_633_nm": 1.1, "colour_CIELAB": {"L*": 92, "a*": 0, "b*": 3, "C*": 3}, "sunlight_absorbed_by_an_opaque_piece_percent": 22, "daylight_through_a_10_nm_film_percent": 16, "width_of_hyperbolic_range_eV": 0.0, "absorption_of_a_small_sphere_in_water_um2_per_um3": {"400 to 700 nm": 9.4, "700 to 1350 nm": 2.0}, "mean_interband_ε2_from_800_to_2500_nm": 69}, "structure": {"cell": {"a": 4.915, "b": 8.426, "c": 8.54}, "sites": [["Cu", "4g", 0, 0.2293, 0], ["Cu", "8k", 0.25, 0.25, 0.25], ["Zn", "4h", 0, 0.1566, 0.5], ["Zn", "4i", 0, 0, 0.2002], ["Zn", "4j", 0.5, 0, 0.3495], ["In", "2b", 0, 0.5, 0.5]], "relaxed_in": "r²SCAN", "starting_structure": "a calculated one from the Alexandria database"}, "ground_state": {"method": "r²SCAN", "program": "dft", "energy_above_hull_meV_per_atom": 47, "magnetic_order": "none"}, "notes_on_the_results": {"notes": ["The free electrons' plasma energy is 5.83 eV (5.4 along a, 6.3 along b and 5.8 along c). The plasmon is given for light polarised along b, where the crystal conducts best. With the transitions between bands, the lowest plasmon lies at 12.11 eV, where that polarisation's ε₁ rises through zero and ε₂, with the free electrons' part, is 1.1.", "Up to 8 eV, the mean ε₂ of the transitions between bands has a local peak of 84 at 1.0 eV. For light polarised along b, the ε₂ of the transitions between bands is already over 1 at 0.3 eV, the lowest energy that is looked at, so no onset is given. A clear window, in which it stays under 1 just above the plasmon, is looked for only where the plasmon lies under 5 eV.", "At 633 nm, depending on the polarisation, it reflects 83% along a, 78% along b and 81% along c, a contrast of 4 points by the unrounded values.", "The absorption of a small sphere of it in water has no strong, clear peak between 0.5 and 5 eV, but rises to 102 μm² per μm³ by 5 eV. The sphere's plasmon needs ε₁ near −3.5 and a small ε₂.", "From 0.70 eV to 1.12 eV, ε₁ is negative for one polarisation and positive for another. But to count as hyperbolic it has to be larger in size than ε₂ in both, and no such range is 0.05 eV wide. Within that stretch it comes nearest at 0.92 eV, where ε is 20 + 72i along a, −36 + 97i along b and −4.4 + 94i along c."]}, "run_times": {"this_property": ["r²SCAN single point with independent-particle optics (13 atoms, 375 k-points, 157 bands, k·p interpolation between the k-points): 92 s on 4 vCPUs (AMD EPYC)."]}}